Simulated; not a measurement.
{"formula": "Au2GeSb", "space_group": "R-3m", "property": "Bader charges", "method": {"name": "r²SCAN, with Bader's analysis of the density", "program": "our DFT code", "known_error": "In our tests on over 100 crystals, our DFT code's and VASP's mean charges of an element differed by 0.01 e in the median, and by about 0.3 e at most, in perchlorates, where our DFT code's match a calculation with all the electrons."}, "notes": ["A Bader charge is not an oxidation state: in a salt it's usually smaller, and in an alloy it also counts how the atoms share the space.", "Our own script averages the atoms' charges, and gives any maximum of the density on a bond between two like atoms of a non-metal or metalloid to those atoms.", "Electrons between the atoms, as in an electride, count as an atom's unless the density has a maximum there.", "The values leave out spin–orbit coupling."], "structure": {"cell": {"a": 3.955, "c": 18.704}, "sites": [["Au", "6c", 0, 0, 0.2588], ["Ge", "3a", 0, 0, 0], ["Sb", "3b", 0, 0, 0.5]], "relaxed_in": "r²SCAN", "starting_structure": "a calculated one from the Alexandria database"}, "values": {"mean_charges_e": {"Au": -0.54, "Ge": 0.49, "Sb": 0.59}, "mean_basin_volumes_Å3": {"Au": 23.0, "Ge": 16.1, "Sb": 22.3}}, "ground_state": {"method": "r²SCAN", "program": "our DFT code", "energy_above_hull_meV_per_atom": 105, "magnetic_order": "none"}, "run_times": {"this_property": ["Our DFT code, r²SCAN single point with Bader charges (4 atoms, 2,916 k-points): 42 s on 4 vCPUs (Intel Xeon)."]}}